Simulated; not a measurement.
{"formula": "Ca(HSeO3)2·H2O", "space_group": "P-1", "property": "Bader charges", "method": {"name": "r²SCAN, with Bader's analysis of the density", "program": "our DFT code", "known_error": "In our tests on over 100 crystals, our DFT code's and VASP's mean charges of an element differed by 0.01 e in the median, and by about 0.3 e at most, in perchlorates, where our DFT code's match a calculation with all the electrons."}, "notes": ["Sites are numbered by element in the order of the structure's list, and are given only where an element's atoms differ by 0.05 e or more.", "A Bader charge is not an oxidation state: in a salt it's usually smaller, and in an alloy it also counts how the atoms share the space.", "Our own script averages the atoms' charges, and gives any maximum of the density on a bond between two like atoms of a non-metal or metalloid to those atoms.", "The remaining notes are on the crystal's structure and ground state.", "The gap in r²SCAN is typically 20 to 30% too narrow, by our tests."], "values": {"mean_charges_e": {"Ca": 1.67, "H": 0.64, "Se": 2.08, "O": -1.2}, "charges_of_unlike_sites_e": {"O1": -1.18, "O2": -1.2, "O3": -1.19, "O4": -1.18, "O5": -1.19, "O6": -1.25, "O7": -1.21}, "mean_basin_volumes_Å3": {"Ca": 11.7, "H": 1.6, "Se": 16.8, "O": 16.0}}, "structure": {"cell": {"a": 6.736, "b": 6.946, "c": 7.387, "alpha": 71.78, "beta": 89.44, "gamma": 88.43}, "sites": [["Ca", "2i", 0.1213, 0.2724, 0.4255], ["H", "2i", 0.0139, 0.0438, 0.1546], ["H", "2i", 0.2937, 0.7116, 0.0133], ["H", "2i", 0.3266, 0.9308, 0.8831], ["H", "2i", 0.4658, 0.7404, 0.763], ["Se", "2i", 0.1364, 0.3204, 0.9001], ["Se", "2i", 0.3438, 0.7529, 0.4617], ["O", "2i", 0.0938, 0.579, 0.1493], ["O", "2i", 0.1076, 0.1573, 0.1414], ["O", "2i", 0.1442, 0.1429, 0.7859], ["O", "2i", 0.1904, 0.9155, 0.5214], ["O", "2i", 0.2079, 0.5442, 0.543], ["O", "2i", 0.3953, 0.7989, 0.9346], ["O", "2i", 0.4731, 0.2894, 0.3549]], "relaxed_in": "r²SCAN", "starting_structure": "a calculated one from the Materials Project"}, "ground_state": {"method": "r²SCAN", "program": "our DFT code", "energy_above_hull_meV_per_atom": 0, "magnetic_order": "none"}, "run_times": {"this_property": ["Our DFT code, r²SCAN single point with Bader charges (28 atoms, 120 k-points): 18 s on 16 vCPUs (AMD EPYC)."]}}